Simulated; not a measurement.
{"material": "amorphous Be₀.₆Nd₀.₄O₁.₂ on InP", "family": "amorphous insulators on silicon, germanium and other cubic channels", "design": {"channel": "InP", "host": "Be", "guest": "Nd", "share": 0.4, "nitrogen": 0}, "what": "one periodic stack of amorphous Be₀.₆Nd₀.₄O₁.₂ and InP(001), with two interfaces", "formula": "Be45In48Nd30O102P40", "method": "A stack is periodic, with two abrupt interfaces on InP(001), and has no native oxide, interlayer, hydrogen or fixed charge. Both of the channel's faces end in In. The insulator has just enough extra anions to take the electrons of the faces' cut bonds. The insulator was melted and quenched between the faces by the learned potential PET-MAD, with every mass set to 25 u, under restraints that keep the channel whole, its back bonds free of anions, the anions apart and the film unpolarised. Then r²SCAN relaxed it for up to about eight steps at one k-point, with the channel's inner planes held, and lined up the two sides by the potentials at their atoms. The insulator's edges are medians over 6 cells of the glass alone, which PET-MAD quenched and r²SCAN relaxed. They are from PBE0 with 1/ε∞ of exact exchange, in one snapshot of PET-MAD's zero-point and 300 K vibrations. The channel's edges are HSE06's at r²SCAN's lattice, with the valence edge raised as spin–orbit coupling raises r²SCAN's. The code is our DFT code, but for the channel's lattice and spin–orbit shift and the glass's ε∞, which are VASP's.", "check_against_measurements": {"summary": "This method failed its check, against internal photoemission from one group on 12 channels and photoemission from seven groups on silicon. Between channels, a change in the insulator's conduction edge over the channel's valence edge was 0.68 eV off (root mean square), where 0.5 was allowed and predicting no change gives 0.70. A change of insulator was 0.69 eV off for electrons, against 0.64, and 0.87 for holes, against 0.92. Without silica, both were about twice as far off as predicting no change. Against internal photoemission, the conduction edges of insulators other than silica lay 0.5 eV too low on silicon, on average, and 0.5 eV too high on germanium. Barriers for holes were 0.7 eV too high on average, and Al₂O₃'s and HfO₂'s on silicon 0.9 to 2.3 eV too high. Nine of the alloy channels weren't compared, SiGe among them. The channel's gap, which the barrier for electrons subtracts, is unchecked, as are the density, the permittivity and the bonds.", "properties": {}}, "known_limit": "Where our DFT code holds a lanthanide's 4f shell in the core, it uses pslibrary's PAW files with an added f projector. That projector was set by agreement with VASP, so a repeat in VASP isn't wholly independent.", "caveats": ["The potential feels no long-range field, and it sets where the ions near the interface end up, and so the interface's dipole. Melting eight pairs again in r²SCAN moved their mean barriers by up to 0.7 eV, and the standard errors leave that out.", "A stack has a gap if r²SCAN gives it over 0.3 eV at its one k-point. The others are averaged in, and the mean is unsound if they are the majority.", "The learned potential treated Nd as La. DFT has Nd with its 4f shell in the core, so the edges leave out any 4f levels.", "By our own rule, a cell is partly crystallised if its cations' strongest Bragg peak is over half a perfect crystal's. Glassy ones have 0.15 to 0.4 of it, and some lie between.", "The hybrid's gaps of these glasses can miss those of real films by about 2 eV either way. Silica's is 9.9 eV against a measured 8.9 (Afanas'ev and Stesmans, 2000)."], "this_stack": {"electron_barrier_ev": 3.008, "hole_barrier_ev": 1.677, "r2scan_gap_at_one_k_point_ev": 1.828}, "mean_of_all_stacks": {"electron_barrier_ev": 2.689, "hole_barrier_ev": 1.997, "percent_with_a_gap": 100.0}, "partly_crystallised": false, "strongest_bragg_peak_of_the_cations": 0.205, "mean_atom_of_the_channel_faces": {"bonds_to_insulator_anions": 2.312, "bonds_to_insulator_cations": 0.125, "bonds_along_the_face": 0.0, "share_with_under_four_bonds": 0.0}, "largest_force_left_ev_angstrom": 0.343, "quench_ps": 14.7, "structure_from_learned_potential": {"lattice_angstrom": [[11.81, 0.0, 0.0], [0.0, 11.81, 0.0], [0.0, 0.0, 32.937]], "sites_fractional": [["In", 0.9908, 0.9937, 0.446], ["In", 0.2162, 0.2095, 0.4375], ["In", 0.9907, 0.5247, 0.4498], ["In", 0.2334, 0.7649, 0.4586], ["In", 0.4854, 0.9693, 0.4515], ["In", 0.7713, 0.2663, 0.4329], ["In", 0.5384, 0.5125, 0.4432], ["In", 0.7735, 0.7483, 0.4612], ["P", 0.1194, 0.3812, 0.4059], ["P", 0.3786, 0.1105, 0.4042], ["P", 0.1234, 0.8708, 0.404], ["P", 0.3731, 0.6253, 0.4118], ["P", 0.6234, 0.3729, 0.396], ["P", 0.8796, 0.1187, 0.3975], ["P", 0.6314, 0.8638, 0.4094], ["P", 0.8742, 0.6404, 0.4011], ["In", 0.004, 0.2551, 0.357], ["In", 0.2481, 0.9946, 0.358], ["In", 0.0022, 0.7522, 0.3567], ["In", 0.2525, 0.5017, 0.3609], ["In", 0.4919, 0.242, 0.357], ["In", 0.7413, 0.9915, 0.3591], ["In", 0.4999, 0.7491, 0.3615], ["In", 0.7566, 0.5078, 0.357], ["P", 0.125, 0.125, 0.3137], ["P", 0.375, 0.375, 0.3137], ["P", 0.125, 0.625, 0.3137], ["P", 0.375, 0.875, 0.3137], ["P", 0.625, 0.125, 0.3137], ["P", 0.875, 0.375, 0.3137], ["P", 0.625, 0.625, 0.3137], ["P", 0.875, 0.875, 0.3137], ["In", 0.0, 0.0, 0.2689], ["In", 0.25, 0.25, 0.2689], ["In", 0.0, 0.5, 0.2689], ["In", 0.25, 0.75, 0.2689], ["In", 0.5, 0.0, 0.2689], ["In", 0.75, 0.25, 0.2689], ["In", 0.5, 0.5, 0.2689], ["In", 0.75, 0.75, 0.2689], ["P", 0.125, 0.375, 0.2241], ["P", 0.375, 0.125, 0.2241], ["P", 0.125, 0.875, 0.2241], ["P", 0.375, 0.625, 0.2241], ["P", 0.625, 0.375, 0.2241], ["P", 0.875, 0.125, 0.2241], ["P", 0.625, 0.875, 0.2241], ["P", 0.875, 0.625, 0.2241], ["In", 0.0, 0.25, 0.1793], ["In", 0.25, 0.0, 0.1793], ["In", 0.0, 0.75, 0.1793], ["In", 0.25, 0.5, 0.1793], ["In", 0.5, 0.25, 0.1793], ["In", 0.75, 0.0, 0.1793], ["In", 0.5, 0.75, 0.1793], ["In", 0.75, 0.5, 0.1793], ["P", 0.125, 0.125, 0.1345], ["P", 0.375, 0.375, 0.1345], ["P", 0.125, 0.625, 0.1345], ["P", 0.375, 0.875, 0.1345], ["P", 0.625, 0.125, 0.1345], ["P", 0.875, 0.375, 0.1345], ["P", 0.625, 0.625, 0.1345], ["P", 0.875, 0.875, 0.1345], ["In", 0.0086, 0.99, 0.0902], ["In", 0.2592, 0.2435, 0.0913], ["In", 0.0, 0.4965, 0.0885], ["In", 0.2468, 0.7518, 0.0907], ["In", 0.5117, 0.9908, 0.0909], ["In", 0.7563, 0.2478, 0.09], ["In", 0.4947, 0.5019, 0.0883], ["In", 0.7571, 0.7475, 0.0891], ["P", 0.1308, 0.3594, 0.0454], ["P", 0.3845, 0.1139, 0.0488], ["P", 0.13, 0.869, 0.0412], ["P", 0.3638, 0.6303, 0.0439], ["P", 0.6275, 0.3716, 0.0449], ["P", 0.8904, 0.1208, 0.0464], ["P", 0.6429, 0.8789, 0.0426], ["P", 0.8896, 0.6338, 0.0428], ["In", 0.0524, 0.1934, 0.0032], ["In", 0.2826, 0.9751, 0.0006], ["In", 0.0267, 0.7446, 0.9861], ["In", 0.2175, 0.5146, 0.0036], ["In", 0.528, 0.2178, 0.0059], ["In", 0.7683, 0.0099, 0.9969], ["In", 0.4941, 0.7654, 0.0034], ["In", 0.7302, 0.531, 0.0095], ["O", 0.6861, 0.5686, 0.6676], ["O", 0.0988, 0.1144, 0.4711], ["O", 0.9885, 0.2571, 0.6066], ["O", 0.081, 0.4729, 0.6208], ["Nd", 0.3973, 0.9633, 0.7845], ["O", 0.7686, 0.2237, 0.5775], ["Nd", 0.2954, 0.4588, 0.4996], ["Be", 0.0245, 0.3545, 0.6421], ["O", 0.852, 0.3978, 0.8618], ["O", 0.7381, 0.6039, 0.755], ["Be", 0.4313, 0.5002, 0.8056], ["Be", 0.2486, 0.1618, 0.6265], ["Nd", 0.7868, 0.7256, 0.9019], ["Nd", 0.6103, 0.2945, 0.5382], ["Nd", 0.8989, 0.4544, 0.5814], ["Be", 0.0949, 0.6596, 0.5186], ["O", 0.5989, 0.8119, 0.7797], ["O", 0.2661, 0.3882, 0.7176], ["Be", 0.7004, 0.1907, 0.9338], ["O", 0.2935, 0.4732, 0.9486], ["O", 0.2998, 0.1914, 0.6676], ["Be", 0.1661, 0.0966, 0.7722], ["Be", 0.3705, 0.3913, 0.7476], ["O", 0.2104, 0.4151, 0.5593], ["O", 0.4104, 0.6224, 0.7934], ["O", 0.5126, 0.2928, 0.5971], ["Nd", 0.3907, 0.9191, 0.5501], ["Be", 0.643, 0.8974, 0.7443], ["O", 0.9392, 0.1998, 0.8846], ["Nd", 0.818, 0.7605, 0.7858], ["O", 0.1887, 0.6293, 0.836], ["Be", 0.2769, 0.6522, 0.7913], ["Be", 0.2263, 0.7646, 0.8413], ["Be", 0.9438, 0.9548, 0.9406], ["Nd", 0.106, 0.7472, 0.6392], ["Be", 0.7555, 0.6352, 0.6351], ["Be", 0.9306, 0.9813, 0.589], ["O", 0.1405, 0.09, 0.6181], ["O", 0.8876, 0.3942, 0.6513], ["O", 0.6439, 0.1178, 0.9708], ["O", 0.8812, 0.1332, 0.7042], ["Be", 0.2559, 0.1373, 0.8596], ["Nd", 0.2769, 0.2853, 0.9324], ["O", 0.4465, 0.1517, 0.7743], ["O", 0.3005, 0.2217, 0.588], ["Be", 0.276, 0.3531, 0.5937], ["Be", 0.3684, 0.6292, 0.5858], ["O", 0.3252, 0.7584, 0.8764], ["O", 0.6413, 0.8228, 0.6974], ["O", 0.1864, 0.1046, 0.9709], ["Nd", 0.7426, 0.0044, 0.5231], ["Be", 0.1492, 0.8773, 0.9091], ["O", 0.1993, 0.987, 0.5483], ["O", 0.4923, 0.4536, 0.5019], ["Nd", 0.0189, 0.0401, 0.8431], ["O", 0.7972, 0.2734, 0.9415], ["O", 0.0547, 0.9723, 0.9183], ["O", 0.5476, 0.0208, 0.5078], ["O", 0.2112, 0.1092, 0.8178], ["O", 0.9527, 0.2452, 0.8095], ["O", 0.1081, 0.2992, 0.6747], ["O", 0.9609, 0.0916, 0.5606], ["Be", 0.1432, 0.5258, 0.5806], ["Be", 0.8999, 0.215, 0.5658], ["Be", 0.6243, 0.5995, 0.9436], ["O", 0.1217, 0.84, 0.8598], ["Be", 0.0611, 0.2494, 0.8986], ["Be", 0.1157, 0.8867, 0.5429], ["O", 0.27, 0.277, 0.4924], ["O", 0.6469, 0.1561, 0.8922], ["O", 0.4241, 0.9027, 0.9722], ["O", 0.897, 0.8579, 0.8538], ["O", 0.1233, 0.7873, 0.5135], ["O", 0.3458, 0.4008, 0.7944], ["Nd", 0.8724, 0.7459, 0.5594], ["Be", 0.4321, 0.1928, 0.5953], ["O", 0.0422, 0.8856, 0.5836], ["O", 0.1416, 0.5941, 0.4804], ["Nd", 0.1319, 0.828, 0.7453], ["O", 0.5885, 0.6226, 0.9876], ["Be", 0.0048, 0.7851, 0.864], ["Be", 0.2094, 0.5109, 0.6386], ["Be", 0.7833, 0.5144, 0.4897], ["O", 0.8968, 0.841, 0.9576], ["Nd", 0.466, 0.1562, 0.7066], ["Nd", 0.4896, 0.2696, 0.825], ["O", 0.5419, 0.4639, 0.8266], ["O", 0.0654, 0.4527, 0.7336], ["Nd", 0.5634, 0.6617, 0.7282], ["O", 0.4516, 0.9285, 0.6573], ["Be", 0.163, 0.0519, 0.9249], ["O", 0.6751, 0.5881, 0.472], ["O", 0.4637, 0.5376, 0.5884], ["O", 0.1302, 0.2231, 0.7504], ["O", 0.854, 0.4073, 0.4635], ["O", 0.6836, 0.8794, 0.8796], ["O", 0.7753, 0.9329, 0.7473], ["Be", 0.3379, 0.8864, 0.882], ["O", 0.0495, 0.6034, 0.5578], ["O", 0.1568, 0.1537, 0.8922], ["Nd", 0.1236, 0.359, 0.8071], ["O", 0.7968, 0.0519, 0.8385], ["O", 0.4969, 0.3794, 0.7339], ["Be", 0.8977, 0.1881, 0.9315], ["O", 0.4254, 0.6034, 0.6834], ["Be", 0.5643, 0.9287, 0.6858], ["O", 0.2697, 0.7961, 0.7964], ["O", 0.1948, 0.6067, 0.7566], ["O", 0.8805, 0.6127, 0.4971], ["O", 0.2783, 0.7854, 0.6862], ["O", 0.9431, 0.3069, 0.5326], ["O", 0.1526, 0.7795, 0.9414], ["O", 0.1995, 0.5825, 0.6786], ["O", 0.7541, 0.219, 0.4935], ["O", 0.689, 0.2367, 0.8182], ["Be", 0.3093, 0.6572, 0.685], ["O", 0.8656, 0.7104, 0.6432], ["Nd", 0.5325, 0.7359, 0.8467], ["Nd", 0.2063, 0.6179, 0.9097], ["O", 0.9936, 0.6572, 0.8745], ["O", 0.9766, 0.6779, 0.7467], ["O", 0.6162, 0.2786, 0.683], ["Nd", 0.5873, 0.6249, 0.542], ["O", 0.6361, 0.0254, 0.6559], ["O", 0.7359, 0.6584, 0.838], ["Nd", 0.1323, 0.1911, 0.5361], ["Nd", 0.5055, 0.4497, 0.6475], ["Nd", 0.7783, 0.2073, 0.6494], ["Be", 0.0099, 0.1268, 0.6093], ["Be", 0.0562, 0.574, 0.7625], ["Be", 0.8381, 0.3303, 0.5052], ["O", 0.2917, 0.4017, 0.6369], ["Nd", 0.0738, 0.0908, 0.6953], ["O", 0.4382, 0.2104, 0.9532], ["O", 0.7045, 0.789, 0.5206], ["O", 0.0751, 0.5746, 0.9697], ["O", 0.439, 0.9363, 0.8576], ["Be", 0.1885, 0.5147, 0.7204], ["O", 0.7403, 0.3675, 0.7433], ["O", 0.2415, 0.012, 0.7424], ["Nd", 0.912, 0.4319, 0.9241], ["O", 0.9279, 0.0442, 0.6331], ["O", 0.8733, 0.9039, 0.4803], ["O", 0.4715, 0.069, 0.5942], ["O", 0.1075, 0.3684, 0.882], ["Be", 0.902, 0.2825, 0.8502], ["O", 0.2623, 0.9639, 0.9087], ["Be", 0.6245, 0.3485, 0.7233], ["O", 0.0118, 0.5254, 0.8052], ["Be", 0.1679, 0.9705, 0.5968], ["Be", 0.3327, 0.8726, 0.6556], ["O", 0.7497, 0.4322, 0.5282], ["O", 0.4156, 0.7289, 0.5592], ["O", 0.7448, 0.6091, 0.5881], ["O", 0.2438, 0.606, 0.6015], ["O", 0.0363, 0.8814, 0.6852], ["Be", 0.5261, 0.0108, 0.6306], ["O", 0.7512, 0.5456, 0.9449], ["O", 0.5416, 0.9835, 0.7304], ["O", 0.0205, 0.2638, 0.9474], ["Nd", 0.7332, 0.4623, 0.8112], ["Nd", 0.8242, 0.9016, 0.6742], ["Be", 0.2491, 0.3198, 0.6732], ["O", 0.3679, 0.1881, 0.8748], ["O", 0.8729, 0.0613, 0.948], ["Nd", 0.8185, 0.1433, 0.7688], ["Be", 0.7813, 0.9368, 0.8585], ["O", 0.2536, 0.8894, 0.6181], ["O", 0.5902, 0.6689, 0.908], ["O", 0.0395, 0.0163, 0.7727], ["Nd", 0.8576, 0.5157, 0.7072], ["O", 0.3616, 0.8702, 0.4802], ["Be", 0.7142, 0.1493, 0.852], ["Be", 0.058, 0.6018, 0.8376], ["O", 0.8153, 0.9201, 0.5802], ["Nd", 0.4971, 0.0435, 0.916], ["Be", 0.1248, 0.3319, 0.7211]]}, "structure_after_r2scan": {"lattice_angstrom": [[11.81, 0.0, 0.0], [0.0, 11.81, 0.0], [0.0, 0.0, 32.937]], "sites_fractional": [["In", 0.9887, 0.9975, 0.4475], ["In", 0.2109, 0.2148, 0.4398], ["In", 0.9877, 0.5281, 0.4516], ["In", 0.224, 0.7656, 0.4598], ["In", 0.4744, 0.9679, 0.4524], ["In", 0.7669, 0.2703, 0.4366], ["In", 0.5345, 0.5169, 0.4462], ["In", 0.7696, 0.7505, 0.4613], ["P", 0.1139, 0.3837, 0.4062], ["P", 0.3734, 0.115, 0.4055], ["P", 0.1192, 0.8735, 0.4045], ["P", 0.3693, 0.6288, 0.4128], ["P", 0.6191, 0.3755, 0.3984], ["P", 0.8745, 0.1229, 0.3993], ["P", 0.6267, 0.8669, 0.4101], ["P", 0.8716, 0.6414, 0.4014], ["In", 0.0019, 0.2543, 0.3578], ["In", 0.2479, 0.9953, 0.3588], ["In", 0.0013, 0.7515, 0.3571], ["In", 0.2519, 0.5014, 0.3618], ["In", 0.4918, 0.2423, 0.3579], ["In", 0.7407, 0.9922, 0.3598], ["In", 0.4988, 0.7486, 0.3623], ["In", 0.755, 0.5061, 0.358], ["P", 0.125, 0.125, 0.3137], ["P", 0.375, 0.375, 0.3137], ["P", 0.125, 0.625, 0.3137], ["P", 0.375, 0.875, 0.3137], ["P", 0.625, 0.125, 0.3137], ["P", 0.875, 0.375, 0.3137], ["P", 0.625, 0.625, 0.3137], ["P", 0.875, 0.875, 0.3137], ["In", 0.0, 0.0, 0.2689], ["In", 0.25, 0.25, 0.2689], ["In", 0.0, 0.5, 0.2689], ["In", 0.25, 0.75, 0.2689], ["In", 0.5, 0.0, 0.2689], ["In", 0.75, 0.25, 0.2689], ["In", 0.5, 0.5, 0.2689], ["In", 0.75, 0.75, 0.2689], ["P", 0.125, 0.375, 0.2241], ["P", 0.375, 0.125, 0.2241], ["P", 0.125, 0.875, 0.2241], ["P", 0.375, 0.625, 0.2241], ["P", 0.625, 0.375, 0.2241], ["P", 0.875, 0.125, 0.2241], ["P", 0.625, 0.875, 0.2241], ["P", 0.875, 0.625, 0.2241], ["In", 0.0, 0.25, 0.1793], ["In", 0.25, 0.0, 0.1793], ["In", 0.0, 0.75, 0.1793], ["In", 0.25, 0.5, 0.1793], ["In", 0.5, 0.25, 0.1793], ["In", 0.75, 0.0, 0.1793], ["In", 0.5, 0.75, 0.1793], ["In", 0.75, 0.5, 0.1793], ["P", 0.125, 0.125, 0.1345], ["P", 0.375, 0.375, 0.1345], ["P", 0.125, 0.625, 0.1345], ["P", 0.375, 0.875, 0.1345], ["P", 0.625, 0.125, 0.1345], ["P", 0.875, 0.375, 0.1345], ["P", 0.625, 0.625, 0.1345], ["P", 0.875, 0.875, 0.1345], ["In", 0.0084, 0.9906, 0.0889], ["In", 0.2587, 0.2434, 0.0906], ["In", 0.9984, 0.4981, 0.0884], ["In", 0.2447, 0.7541, 0.0888], ["In", 0.5092, 0.9924, 0.0901], ["In", 0.7531, 0.2507, 0.089], ["In", 0.4928, 0.5026, 0.0868], ["In", 0.7555, 0.7488, 0.0886], ["P", 0.1282, 0.3623, 0.0457], ["P", 0.3794, 0.111, 0.0471], ["P", 0.1284, 0.8721, 0.0382], ["P", 0.3593, 0.6298, 0.0415], ["P", 0.623, 0.3711, 0.0423], ["P", 0.8859, 0.1219, 0.0461], ["P", 0.6385, 0.8783, 0.0416], ["P", 0.8868, 0.6342, 0.0419], ["In", 0.0455, 0.2015, 0.0025], ["In", 0.2814, 0.978, 0.9941], ["In", 0.0158, 0.7447, 0.9847], ["In", 0.2091, 0.5138, 0.0006], ["In", 0.5204, 0.2143, 0.0033], ["In", 0.7612, 0.014, 0.9962], ["In", 0.4904, 0.7659, 0.0008], ["In", 0.7258, 0.5341, 0.0073], ["O", 0.713, 0.6027, 0.6707], ["O", 0.0926, 0.1207, 0.4732], ["O", 0.9911, 0.2679, 0.6071], ["O", 0.072, 0.484, 0.6228], ["Nd", 0.3636, 0.979, 0.7849], ["O", 0.7697, 0.2635, 0.5837], ["Nd", 0.2909, 0.465, 0.503], ["Be", 0.0186, 0.3605, 0.6438], ["O", 0.8349, 0.4016, 0.8612], ["O", 0.7313, 0.6063, 0.7565], ["Be", 0.4183, 0.5018, 0.809], ["Be", 0.2385, 0.166, 0.6286], ["Nd", 0.7712, 0.7328, 0.9006], ["Nd", 0.6102, 0.3134, 0.5415], ["Nd", 0.8907, 0.461, 0.5847], ["Be", 0.086, 0.6681, 0.5208], ["O", 0.5971, 0.8054, 0.777], ["O", 0.2571, 0.3914, 0.7192], ["Be", 0.6915, 0.1975, 0.9321], ["O", 0.281, 0.4705, 0.9451], ["O", 0.3001, 0.1988, 0.6685], ["Be", 0.1355, 0.0964, 0.7747], ["Be", 0.3596, 0.3861, 0.7502], ["O", 0.2002, 0.4288, 0.561], ["O", 0.391, 0.6261, 0.8047], ["O", 0.4892, 0.3014, 0.5947], ["Nd", 0.3762, 0.923, 0.5501], ["Be", 0.63, 0.906, 0.746], ["O", 0.9306, 0.2064, 0.8851], ["Nd", 0.8018, 0.7644, 0.7869], ["O", 0.1702, 0.6373, 0.838], ["Be", 0.2615, 0.656, 0.7965], ["Be", 0.2099, 0.7738, 0.843], ["Be", 0.9357, 0.9589, 0.9415], ["Nd", 0.0919, 0.7574, 0.6364], ["Be", 0.7735, 0.6593, 0.6346], ["Be", 0.9136, 0.9965, 0.5885], ["O", 0.1301, 0.0919, 0.6229], ["O", 0.8825, 0.3967, 0.6545], ["O", 0.6382, 0.1179, 0.9679], ["O", 0.8682, 0.1241, 0.7041], ["Be", 0.2438, 0.1436, 0.8579], ["Nd", 0.2749, 0.2822, 0.9298], ["O", 0.4175, 0.1602, 0.7729], ["O", 0.2774, 0.2296, 0.5888], ["Be", 0.2591, 0.3605, 0.595], ["Be", 0.3672, 0.6392, 0.5881], ["O", 0.3102, 0.7645, 0.8776], ["O", 0.6404, 0.846, 0.694], ["O", 0.1816, 0.1168, 0.9698], ["Nd", 0.7284, 0.9989, 0.5192], ["Be", 0.14, 0.8811, 0.9108], ["O", 0.1882, 0.9986, 0.5496], ["O", 0.4887, 0.464, 0.506], ["Nd", 0.0061, 0.0439, 0.8476], ["O", 0.7879, 0.2799, 0.9413], ["O", 0.0482, 0.9781, 0.9206], ["O", 0.5338, 0.012, 0.5098], ["O", 0.1967, 0.0967, 0.8184], ["O", 0.9466, 0.2536, 0.8108], ["O", 0.1013, 0.3011, 0.6761], ["O", 0.9522, 0.1066, 0.562], ["Be", 0.1349, 0.5388, 0.5826], ["Be", 0.8966, 0.2319, 0.5683], ["Be", 0.6181, 0.6049, 0.9416], ["O", 0.1061, 0.8484, 0.862], ["Be", 0.0519, 0.2577, 0.8987], ["Be", 0.1042, 0.8984, 0.543], ["O", 0.2598, 0.2857, 0.4943], ["O", 0.637, 0.1664, 0.89], ["O", 0.4286, 0.9056, 0.9679], ["O", 0.8823, 0.8619, 0.8547], ["O", 0.1099, 0.7969, 0.5141], ["O", 0.3337, 0.4027, 0.7964], ["Nd", 0.8695, 0.7604, 0.5591], ["Be", 0.4113, 0.1997, 0.5926], ["O", 0.0302, 0.8961, 0.5836], ["O", 0.1407, 0.5989, 0.4841], ["Nd", 0.1296, 0.8149, 0.7415], ["O", 0.5813, 0.6197, 0.986], ["Be", 0.9906, 0.7901, 0.8659], ["Be", 0.1985, 0.5205, 0.6408], ["Be", 0.7799, 0.5248, 0.4917], ["O", 0.8854, 0.8438, 0.9559], ["Nd", 0.4661, 0.1659, 0.7066], ["Nd", 0.4825, 0.2705, 0.8225], ["O", 0.5333, 0.4607, 0.8259], ["O", 0.0563, 0.4559, 0.7354], ["Nd", 0.5814, 0.6774, 0.7184], ["O", 0.4391, 0.9267, 0.6561], ["Be", 0.1551, 0.0598, 0.9252], ["O", 0.67, 0.5949, 0.4745], ["O", 0.4672, 0.5523, 0.5933], ["O", 0.1152, 0.226, 0.7518], ["O", 0.8478, 0.4139, 0.4656], ["O", 0.6682, 0.8939, 0.8811], ["O", 0.763, 0.9411, 0.7507], ["Be", 0.3282, 0.892, 0.8833], ["O", 0.0406, 0.6187, 0.5614], ["O", 0.1476, 0.1606, 0.8917], ["Nd", 0.1084, 0.3657, 0.8073], ["O", 0.793, 0.0594, 0.8404], ["O", 0.4863, 0.3682, 0.7361], ["Be", 0.8894, 0.1956, 0.932], ["O", 0.4207, 0.6067, 0.6865], ["Be", 0.5488, 0.9426, 0.6864], ["O", 0.2517, 0.8029, 0.7978], ["O", 0.1853, 0.6103, 0.7591], ["O", 0.8788, 0.622, 0.4974], ["O", 0.266, 0.7885, 0.6864], ["O", 0.9404, 0.32, 0.534], ["O", 0.1442, 0.7806, 0.9417], ["O", 0.1905, 0.5879, 0.6814], ["O", 0.7453, 0.2269, 0.4978], ["O", 0.6773, 0.2325, 0.8134], ["Be", 0.3029, 0.6605, 0.6861], ["O", 0.8805, 0.7402, 0.6361], ["Nd", 0.5169, 0.7429, 0.8452], ["Nd", 0.1937, 0.6198, 0.9092], ["O", 0.9769, 0.6619, 0.8763], ["O", 0.9683, 0.6843, 0.7484], ["O", 0.6069, 0.304, 0.6793], ["Nd", 0.5878, 0.6341, 0.5445], ["O", 0.5989, 0.0581, 0.6602], ["O", 0.7198, 0.6625, 0.8382], ["Nd", 0.1208, 0.2004, 0.5376], ["Nd", 0.4758, 0.4449, 0.6485], ["Nd", 0.7719, 0.2241, 0.6529], ["Be", 0.0019, 0.1359, 0.6113], ["Be", 0.0462, 0.5798, 0.7646], ["Be", 0.8328, 0.3422, 0.508], ["O", 0.2792, 0.408, 0.6385], ["Nd", 0.0673, 0.0936, 0.6969], ["O", 0.4289, 0.1961, 0.951], ["O", 0.6987, 0.7935, 0.5203], ["O", 0.0651, 0.5735, 0.967], ["O", 0.4252, 0.9398, 0.8557], ["Be", 0.1806, 0.5175, 0.7226], ["O", 0.7327, 0.3785, 0.7419], ["O", 0.2042, 0.0082, 0.7427], ["Nd", 0.9025, 0.4362, 0.9224], ["O", 0.9113, 0.0565, 0.6328], ["O", 0.8664, 0.9084, 0.4802], ["O", 0.4442, 0.0741, 0.5938], ["O", 0.0907, 0.3763, 0.88], ["Be", 0.8942, 0.2904, 0.8508], ["O", 0.2546, 0.9688, 0.9117], ["Be", 0.6153, 0.3578, 0.7228], ["O", 0.9984, 0.5301, 0.8061], ["Be", 0.1555, 0.9771, 0.5977], ["Be", 0.32, 0.8731, 0.6546], ["O", 0.7469, 0.4463, 0.5303], ["O", 0.4128, 0.7347, 0.5592], ["O", 0.7513, 0.6215, 0.5888], ["O", 0.2396, 0.6154, 0.6041], ["O", 0.0254, 0.8909, 0.6866], ["Be", 0.4997, 0.0228, 0.6314], ["O", 0.7486, 0.5573, 0.9425], ["O", 0.5187, 0.983, 0.7329], ["O", 0.0117, 0.274, 0.9471], ["Nd", 0.719, 0.4689, 0.8108], ["Nd", 0.8271, 0.9237, 0.6786], ["Be", 0.24, 0.3231, 0.6753], ["O", 0.3556, 0.2005, 0.8705], ["O", 0.8675, 0.0677, 0.948], ["Nd", 0.8258, 0.1358, 0.7716], ["Be", 0.7701, 0.9452, 0.8601], ["O", 0.2394, 0.89, 0.6174], ["O", 0.5793, 0.6788, 0.9077], ["O", 0.0072, 0.0348, 0.7772], ["Nd", 0.8528, 0.5147, 0.7118], ["O", 0.3477, 0.8745, 0.4811], ["Be", 0.7044, 0.1557, 0.8499], ["Be", 0.0411, 0.6052, 0.8397], ["O", 0.8018, 0.9358, 0.5769], ["Nd", 0.5018, 0.0399, 0.9136], ["Be", 0.1138, 0.3336, 0.7227]]}, "definitions": "The barrier for holes is the channel's valence edge less the insulator's, and that for electrons is the insulator's conduction edge less the channel's. By our own rule, the glass's valence edge passes over one filled level for every 20 anions, which in oxides usually puts it 0.2 to 0.7 eV under the highest, and with nitrogen can put it further. Its conduction edge passes over up to as many empty levels that are spread over fewer than ten atoms.", "run_times": ["r²SCAN and HSE06 on the channel's crystal in our DFT code (8 atoms): 28 s on 16 vCPUs (AMD EPYC).", "melt, quench and vibrations of the glass with PET-MAD, 6 runs (121 atoms): 1,303 to 3,117 s each on 4 vCPUs (AMD EPYC, Intel Xeon).", "r²SCAN relaxation of the glass in our DFT code, 6 runs (121 atoms): 171 to 820 s each on 16 vCPUs (AMD EPYC, Intel Xeon).", "levels of the glass in our DFT code, once with HSE06 and twice with dielectric-dependent PBE0, 6 runs (121 atoms): 179 to 429 s each on 16 vCPUs (AMD EPYC, Intel Xeon).", "melt and quench of the insulator on the channel with PET-MAD, 10 runs (265 atoms): 615 to 1,478 s each on 16 vCPUs (AMD EPYC, Intel Xeon).", "r²SCAN relaxation of the stack in our DFT code, 10 runs (265 atoms): 274 to 364 s each on 16 vCPUs (AMD EPYC, Intel Xeon)."]}